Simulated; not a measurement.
{"material": "amorphous B₂O₃ on InAs", "family": "amorphous insulators on silicon, germanium and other cubic channels", "design": {"channel": "InAs", "host": "B", "guest": null, "share": 0.2, "nitrogen": 0}, "what": "one periodic stack of amorphous B₂O₃ and InAs(001), with two interfaces", "formula": "In48As40B78O129", "method": "A stack is periodic, with two abrupt interfaces on InAs(001), and has no native oxide, interlayer, hydrogen or fixed charge. Both of the channel's faces end in In. The insulator has just enough extra anions to take the electrons of the faces' cut bonds. The insulator was melted and quenched between the faces by the learned potential PET-MAD, with every mass set to 25 u, under restraints that keep the channel whole, its back bonds free of anions, the anions apart and the film unpolarised. Then r²SCAN relaxed it for up to about eight steps at one k-point, with the channel's inner planes held, and lined up the two sides by the potentials at their atoms. The insulator's edges are medians over 6 cells of the glass alone, which PET-MAD quenched and r²SCAN relaxed. They are from PBE0 with 1/ε∞ of exact exchange, in one snapshot of PET-MAD's zero-point and 300 K vibrations. The channel's edges are HSE06's at r²SCAN's lattice, with the valence edge raised as spin–orbit coupling raises r²SCAN's. The code is our DFT code, but for the channel's lattice and spin–orbit shift and the glass's ε∞, which are VASP's.", "check_against_measurements": {"summary": "This method failed its check, against internal photoemission from one group on 12 channels and photoemission from seven groups on silicon. Between channels, a change in the insulator's conduction edge over the channel's valence edge was 0.68 eV off (root mean square), where 0.5 was allowed and predicting no change gives 0.70. A change of insulator was 0.69 eV off for electrons, against 0.64, and 0.87 for holes, against 0.92. Without silica, both were about twice as far off as predicting no change. Against internal photoemission, the conduction edges of insulators other than silica lay 0.5 eV too low on silicon, on average, and 0.5 eV too high on germanium. Barriers for holes were 0.7 eV too high on average, and Al₂O₃'s and HfO₂'s on silicon 0.9 to 2.3 eV too high. Nine of the alloy channels weren't compared, SiGe among them. The channel's gap, which the barrier for electrons subtracts, is unchecked, as are the density, the permittivity and the bonds.", "properties": {}}, "caveats": ["The potential feels no long-range field, and it sets where the ions near the interface end up, and so the interface's dipole. Melting eight pairs again in r²SCAN moved their mean barriers by up to 0.7 eV, and the standard errors leave that out.", "A stack has a gap if r²SCAN gives it over 0.3 eV at its one k-point. The others are averaged in, and the mean is unsound if they are the majority.", "By our own rule, a cell is partly crystallised if its cations' strongest Bragg peak is over half a perfect crystal's. Glassy ones have 0.15 to 0.4 of it, and some lie between.", "The hybrid's gaps of these glasses can miss those of real films by about 2 eV either way. Silica's is 9.9 eV against a measured 8.9 (Afanas'ev and Stesmans, 2000)."], "this_stack": {"electron_barrier_ev": 5.232, "hole_barrier_ev": 4.915, "r2scan_gap_at_one_k_point_ev": 1.335}, "mean_of_all_stacks": {"electron_barrier_ev": 5.715, "hole_barrier_ev": 4.433, "percent_with_a_gap": 90.0}, "partly_crystallised": false, "strongest_bragg_peak_of_the_cations": 0.151, "mean_atom_of_the_channel_faces": {"bonds_to_insulator_anions": 2.438, "bonds_to_insulator_cations": 0.0, "bonds_along_the_face": 0.0, "share_with_under_four_bonds": 0.0}, "largest_force_left_ev_angstrom": 0.1, "quench_ps": 13.8, "structure_from_learned_potential": {"lattice_angstrom": [[12.219, 0.0, 0.0], [0.0, 12.219, 0.0], [0.0, 0.0, 36.884]], "sites_fractional": [["In", 0.9988, 0.9924, 0.4221], ["In", 0.2771, 0.2692, 0.4109], ["In", 0.9857, 0.4782, 0.4091], ["In", 0.2522, 0.7673, 0.4033], ["In", 0.5032, 0.9708, 0.4067], ["In", 0.7471, 0.2724, 0.4073], ["In", 0.4807, 0.5294, 0.4092], ["In", 0.7863, 0.7343, 0.4166], ["As", 0.1253, 0.3627, 0.3716], ["As", 0.386, 0.1222, 0.3732], ["As", 0.1184, 0.8946, 0.3702], ["As", 0.3638, 0.6342, 0.3626], ["As", 0.6123, 0.396, 0.3721], ["As", 0.8773, 0.1261, 0.3768], ["As", 0.6471, 0.8559, 0.3722], ["As", 0.8908, 0.623, 0.3671], ["In", 0.9955, 0.242, 0.3309], ["In", 0.2537, 0.0062, 0.3304], ["In", 0.0085, 0.7577, 0.3294], ["In", 0.2416, 0.4936, 0.3293], ["In", 0.5044, 0.2537, 0.331], ["In", 0.7543, 0.0032, 0.3324], ["In", 0.5068, 0.7546, 0.3291], ["In", 0.7516, 0.5055, 0.3305], ["As", 0.125, 0.125, 0.2899], ["As", 0.375, 0.375, 0.2899], ["As", 0.125, 0.625, 0.2899], ["As", 0.375, 0.875, 0.2899], ["As", 0.625, 0.125, 0.2899], ["As", 0.875, 0.375, 0.2899], ["As", 0.625, 0.625, 0.2899], ["As", 0.875, 0.875, 0.2899], ["In", 0.0, 0.0, 0.2485], ["In", 0.25, 0.25, 0.2485], ["In", 0.0, 0.5, 0.2485], ["In", 0.25, 0.75, 0.2485], ["In", 0.5, 0.0, 0.2485], ["In", 0.75, 0.25, 0.2485], ["In", 0.5, 0.5, 0.2485], ["In", 0.75, 0.75, 0.2485], ["As", 0.125, 0.375, 0.207], ["As", 0.375, 0.125, 0.207], ["As", 0.125, 0.875, 0.207], ["As", 0.375, 0.625, 0.207], ["As", 0.625, 0.375, 0.207], ["As", 0.875, 0.125, 0.207], ["As", 0.625, 0.875, 0.207], ["As", 0.875, 0.625, 0.207], ["In", 0.0, 0.25, 0.1656], ["In", 0.25, 0.0, 0.1656], ["In", 0.0, 0.75, 0.1656], ["In", 0.25, 0.5, 0.1656], ["In", 0.5, 0.25, 0.1656], ["In", 0.75, 0.0, 0.1656], ["In", 0.5, 0.75, 0.1656], ["In", 0.75, 0.5, 0.1656], ["As", 0.125, 0.125, 0.1242], ["As", 0.375, 0.375, 0.1242], ["As", 0.125, 0.625, 0.1242], ["As", 0.375, 0.875, 0.1242], ["As", 0.625, 0.125, 0.1242], ["As", 0.875, 0.375, 0.1242], ["As", 0.625, 0.625, 0.1242], ["As", 0.875, 0.875, 0.1242], ["In", 0.0046, 0.9973, 0.0826], ["In", 0.2492, 0.2533, 0.0818], ["In", 0.0054, 0.4996, 0.0819], ["In", 0.2362, 0.7618, 0.0836], ["In", 0.5011, 0.9983, 0.0837], ["In", 0.7481, 0.2529, 0.0849], ["In", 0.4987, 0.501, 0.0821], ["In", 0.7493, 0.7511, 0.0839], ["As", 0.141, 0.3888, 0.0376], ["As", 0.3766, 0.1209, 0.0409], ["As", 0.1006, 0.8587, 0.0393], ["As", 0.3809, 0.6502, 0.0484], ["As", 0.6323, 0.3751, 0.0418], ["As", 0.882, 0.1388, 0.0451], ["As", 0.6323, 0.8819, 0.0424], ["As", 0.8811, 0.6345, 0.0432], ["In", 0.9871, 0.28, 0.0039], ["In", 0.2339, 0.991, 0.0087], ["In", 0.9279, 0.7528, 0.9838], ["In", 0.283, 0.5287, 0.0021], ["In", 0.5389, 0.2127, 0.0062], ["In", 0.7768, 0.9963, 0.0057], ["In", 0.5024, 0.7672, 0.001], ["In", 0.742, 0.5367, 0.002], ["B", 0.4261, 0.0037, 0.8079], ["B", 0.3986, 0.9, 0.7482], ["B", 0.2529, 0.1157, 0.6439], ["B", 0.8927, 0.4793, 0.5111], ["B", 0.5261, 0.5263, 0.9768], ["O", 0.3111, 0.3534, 0.5417], ["B", 0.0471, 0.6398, 0.6856], ["O", 0.86, 0.4836, 0.8563], ["O", 0.6101, 0.9862, 0.4577], ["O", 0.6208, 0.5209, 0.6253], ["B", 0.1654, 0.9625, 0.9192], ["O", 0.7795, 0.6642, 0.9623], ["B", 0.2905, 0.1455, 0.8329], ["O", 0.8984, 0.1522, 0.8925], ["O", 0.0133, 0.5918, 0.7171], ["B", 0.9458, 0.1348, 0.5409], ["O", 0.1479, 0.6111, 0.6724], ["B", 0.9032, 0.1133, 0.6038], ["O", 0.8588, 0.0759, 0.528], ["O", 0.1798, 0.6119, 0.9702], ["B", 0.6312, 0.3719, 0.9469], ["B", 0.153, 0.0038, 0.5182], ["B", 0.8108, 0.5737, 0.8704], ["O", 0.0, 0.9016, 0.6669], ["B", 0.486, 0.8183, 0.9214], ["O", 0.4825, 0.9679, 0.8375], ["B", 0.9863, 0.7705, 0.5796], ["O", 0.7457, 0.8428, 0.466], ["B", 0.3633, 0.7277, 0.721], ["B", 0.6129, 0.4547, 0.5954], ["B", 0.7172, 0.1982, 0.6169], ["B", 0.4718, 0.8476, 0.5073], ["B", 0.6589, 0.0922, 0.4563], ["B", 0.4749, 0.949, 0.8736], ["O", 0.4994, 0.8549, 0.6493], ["O", 0.2236, 0.9239, 0.9484], ["O", 0.3664, 0.9468, 0.7162], ["B", 0.4895, 0.9485, 0.6303], ["O", 0.0848, 0.0549, 0.8497], ["B", 0.1185, 0.9509, 0.8549], ["O", 0.0012, 0.2019, 0.518], ["O", 0.8236, 0.671, 0.852], ["B", 0.0813, 0.1133, 0.9549], ["B", 0.0003, 0.8052, 0.648], ["O", 0.2275, 0.2199, 0.6552], ["B", 0.0039, 0.8608, 0.5185], ["B", 0.7001, 0.1184, 0.944], ["B", 0.9188, 0.5986, 0.7366], ["O", 0.5718, 0.601, 0.9999], ["O", 0.6566, 0.1254, 0.9102], ["O", 0.4632, 0.2199, 0.6281], ["B", 0.3222, 0.8655, 0.9527], ["O", 0.6758, 0.3169, 0.7059], ["O", 0.1229, 0.3492, 0.5299], ["B", 0.7887, 0.5016, 0.4512], ["O", 0.9166, 0.5478, 0.5393], ["O", 0.3001, 0.0433, 0.6679], ["B", 0.0445, 0.1464, 0.7008], ["B", 0.8563, 0.6323, 0.553], ["O", 0.9822, 0.7114, 0.6674], ["O", 0.037, 0.8114, 0.5497], ["B", 0.3374, 0.4329, 0.5176], ["B", 0.8348, 0.3726, 0.9463], ["O", 0.416, 0.1337, 0.7124], ["O", 0.9921, 0.7337, 0.8039], ["B", 0.6865, 0.5504, 0.6524], ["O", 0.8347, 0.411, 0.4316], ["B", 0.0854, 0.5843, 0.954], ["O", 0.8564, 0.3911, 0.9818], ["O", 0.0351, 0.5709, 0.452], ["O", 0.0546, 0.0857, 0.6702], ["B", 0.1368, 0.612, 0.4468], ["B", 0.3612, 0.0449, 0.699], ["O", 0.4016, 0.7756, 0.5751], ["B", 0.4757, 0.3296, 0.621], ["B", 0.3251, 0.4563, 0.648], ["B", 0.4113, 0.6847, 0.596], ["O", 0.3009, 0.2913, 0.71], ["O", 0.8128, 0.1156, 0.9487], ["O", 0.3662, 0.4141, 0.4324], ["B", 0.9192, 0.2077, 0.8607], ["O", 0.4702, 0.6524, 0.4472], ["O", 0.5404, 0.3005, 0.9507], ["B", 0.2167, 0.2429, 0.6917], ["O", 0.524, 0.0447, 0.6451], ["B", 0.4506, 0.7583, 0.6583], ["O", 0.5594, 0.6266, 0.5394], ["O", 0.4417, 0.9154, 0.5346], ["O", 0.0494, 0.3787, 0.611], ["O", 0.4244, 0.4933, 0.9714], ["O", 0.6325, 0.155, 0.4284], ["O", 0.489, 0.3101, 0.7214], ["O", 0.6439, 0.1023, 0.9757], ["O", 0.9893, 0.1837, 0.9505], ["B", 0.9762, 0.6234, 0.8015], ["B", 0.8539, 0.1583, 0.7146], ["B", 0.1008, 0.1618, 0.8406], ["O", 0.1755, 0.9196, 0.8855], ["B", 0.2036, 0.0991, 0.5755], ["O", 0.9346, 0.8266, 0.8594], ["B", 0.9899, 0.0062, 0.655], ["O", 0.3711, 0.8187, 0.9241], ["O", 0.4501, 0.9569, 0.5956], ["B", 0.3803, 0.1234, 0.8954], ["O", 0.1658, 0.7183, 0.4476], ["B", 0.4895, 0.253, 0.9212], ["O", 0.2312, 0.0753, 0.6105], ["O", 0.7486, 0.6509, 0.5445], ["B", 0.2875, 0.4714, 0.4525], ["O", 0.257, 0.2134, 0.461], ["O", 0.8188, 0.6194, 0.7215], ["B", 0.4297, 0.8819, 0.5696], ["O", 0.908, 0.835, 0.502], ["B", 0.6489, 0.889, 0.4755], ["O", 0.6505, 0.1705, 0.8473], ["O", 0.2731, 0.6623, 0.7184], ["O", 0.891, 0.9108, 0.9793], ["O", 0.6742, 0.6399, 0.6757], ["B", 0.0068, 0.8079, 0.8308], ["O", 0.3181, 0.5192, 0.678], ["O", 0.6172, 0.4761, 0.9573], ["O", 0.765, 0.1159, 0.732], ["O", 0.4314, 0.493, 0.5218], ["O", 0.6967, 0.2711, 0.6446], ["O", 0.1197, 0.096, 0.4379], ["B", 0.0046, 0.4394, 0.9164], ["B", 0.7864, 0.668, 0.9258], ["O", 0.2119, 0.2029, 0.5626], ["O", 0.9771, 0.1201, 0.576], ["O", 0.0059, 0.6579, 0.9462], ["B", 0.1935, 0.1223, 0.4643], ["O", 0.349, 0.0865, 0.8089], ["O", 0.0384, 0.4667, 0.8823], ["O", 0.8684, 0.0024, 0.4678], ["O", 0.3187, 0.1646, 0.8686], ["B", 0.7097, 0.153, 0.7616], ["O", 0.7481, 0.1255, 0.7948], ["B", 0.5945, 0.2797, 0.7281], ["O", 0.4383, 0.7345, 0.6938], ["O", 0.1234, 0.2199, 0.7103], ["O", 0.7289, 0.5796, 0.4343], ["B", 0.4016, 0.2447, 0.7144], ["O", 0.071, 0.9399, 0.5036], ["B", 0.6598, 0.5876, 0.549], ["O", 0.9423, 0.38, 0.5077], ["O", 0.901, 0.6997, 0.5784], ["O", 0.4162, 0.6838, 0.6327], ["O", 0.9138, 0.0341, 0.6296], ["O", 0.9225, 0.5806, 0.7728], ["B", 0.8644, 0.8791, 0.4694], ["O", 0.9105, 0.3759, 0.9194], ["O", 0.1722, 0.0113, 0.5547], ["O", 0.8178, 0.1835, 0.6026], ["O", 0.1371, 0.1223, 0.9854], ["O", 0.4067, 0.8308, 0.4252], ["B", 0.8208, 0.0686, 0.4937], ["O", 0.24, 0.4488, 0.623], ["O", 0.7267, 0.1222, 0.4843], ["O", 0.3994, 0.1918, 0.9256], ["O", 0.5513, 0.7831, 0.9475], ["O", 0.5237, 0.8604, 0.8886], ["O", 0.2189, 0.5378, 0.4336], ["O", 0.0963, 0.8738, 0.8293], ["O", 0.9575, 0.1304, 0.7239], ["O", 0.4257, 0.0233, 0.8972], ["B", 0.5373, 0.1372, 0.6245], ["O", 0.2735, 0.4569, 0.4884], ["O", 0.447, 0.9567, 0.7756], ["B", 0.2456, 0.5962, 0.6898], ["B", 0.7439, 0.1756, 0.8274], ["O", 0.812, 0.5101, 0.4873], ["O", 0.0962, 0.0478, 0.9253], ["O", 0.8245, 0.7626, 0.9087], ["O", 0.7678, 0.5746, 0.9049], ["O", 0.0228, 0.8088, 0.6121], ["O", 0.9139, 0.844, 0.4357], ["B", 0.4301, 0.7521, 0.4527], ["O", 0.8386, 0.2268, 0.6855], ["O", 0.4014, 0.789, 0.4873], ["O", 0.0215, 0.2357, 0.8489], ["B", 0.2132, 0.2977, 0.544], ["O", 0.834, 0.2318, 0.8388], ["B", 0.9004, 0.1495, 0.9285], ["O", 0.7297, 0.3344, 0.9362], ["B", 0.8584, 0.7569, 0.8733], ["B", 0.6211, 0.1884, 0.8819], ["B", 0.7387, 0.274, 0.6789], ["O", 0.6298, 0.1435, 0.6032], ["O", 0.0209, 0.5555, 0.8272], ["B", 0.1409, 0.4119, 0.6182], ["O", 0.7825, 0.5035, 0.6668], ["O", 0.3608, 0.873, 0.987], ["O", 0.5394, 0.2639, 0.8879], ["O", 0.4185, 0.4018, 0.6413], ["B", 0.0229, 0.313, 0.5202], ["O", 0.5823, 0.8398, 0.4986], ["O", 0.5487, 0.3642, 0.5953], ["B", 0.7675, 0.5918, 0.6911], ["O", 0.1936, 0.1923, 0.8228], ["O", 0.0641, 0.472, 0.9455], ["B", 0.4645, 0.5681, 0.5461], ["O", 0.4093, 0.586, 0.578], ["O", 0.6664, 0.4839, 0.5644], ["O", 0.6183, 0.2172, 0.7581], ["O", 0.2149, 0.0637, 0.4954], ["B", 0.9733, 0.4978, 0.8541], ["O", 0.3788, 0.7904, 0.7515]]}, "structure_after_r2scan": {"lattice_angstrom": [[12.219, 0.0, 0.0], [0.0, 12.219, 0.0], [0.0, 0.0, 36.884]], "sites_fractional": [["In", 0.9956, 0.9865, 0.4243], ["In", 0.2773, 0.2663, 0.4117], ["In", 0.9835, 0.4749, 0.4104], ["In", 0.254, 0.7646, 0.4044], ["In", 0.5021, 0.9687, 0.4084], ["In", 0.7456, 0.2689, 0.4079], ["In", 0.4891, 0.5285, 0.413], ["In", 0.7776, 0.7303, 0.417], ["As", 0.1249, 0.3623, 0.3725], ["As", 0.3863, 0.1198, 0.374], ["As", 0.1181, 0.8925, 0.3719], ["As", 0.3681, 0.6295, 0.3651], ["As", 0.6115, 0.3928, 0.3726], ["As", 0.8774, 0.1234, 0.378], ["As", 0.6444, 0.8555, 0.3728], ["As", 0.8889, 0.6215, 0.3684], ["In", 0.995, 0.241, 0.3317], ["In", 0.2519, 0.0045, 0.3311], ["In", 0.0078, 0.7565, 0.3304], ["In", 0.2426, 0.4945, 0.3303], ["In", 0.5031, 0.2521, 0.3312], ["In", 0.7539, 0.0028, 0.3331], ["In", 0.5043, 0.7522, 0.3297], ["In", 0.7508, 0.5039, 0.331], ["As", 0.125, 0.125, 0.2899], ["As", 0.375, 0.375, 0.2899], ["As", 0.125, 0.625, 0.2899], ["As", 0.375, 0.875, 0.2899], ["As", 0.625, 0.125, 0.2899], ["As", 0.875, 0.375, 0.2899], ["As", 0.625, 0.625, 0.2899], ["As", 0.875, 0.875, 0.2899], ["In", 0.0, 0.0, 0.2485], ["In", 0.25, 0.25, 0.2485], ["In", 0.0, 0.5, 0.2485], ["In", 0.25, 0.75, 0.2485], ["In", 0.5, 0.0, 0.2485], ["In", 0.75, 0.25, 0.2485], ["In", 0.5, 0.5, 0.2485], ["In", 0.75, 0.75, 0.2485], ["As", 0.125, 0.375, 0.207], ["As", 0.375, 0.125, 0.207], ["As", 0.125, 0.875, 0.207], ["As", 0.375, 0.625, 0.207], ["As", 0.625, 0.375, 0.207], ["As", 0.875, 0.125, 0.207], ["As", 0.625, 0.875, 0.207], ["As", 0.875, 0.625, 0.207], ["In", 0.0, 0.25, 0.1656], ["In", 0.25, 0.0, 0.1656], ["In", 0.0, 0.75, 0.1656], ["In", 0.25, 0.5, 0.1656], ["In", 0.5, 0.25, 0.1656], ["In", 0.75, 0.0, 0.1656], ["In", 0.5, 0.75, 0.1656], ["In", 0.75, 0.5, 0.1656], ["As", 0.125, 0.125, 0.1242], ["As", 0.375, 0.375, 0.1242], ["As", 0.125, 0.625, 0.1242], ["As", 0.375, 0.875, 0.1242], ["As", 0.625, 0.125, 0.1242], ["As", 0.875, 0.375, 0.1242], ["As", 0.625, 0.625, 0.1242], ["As", 0.875, 0.875, 0.1242], ["In", 0.0073, 0.9951, 0.0826], ["In", 0.2493, 0.2508, 0.0819], ["In", 0.0048, 0.499, 0.0818], ["In", 0.2333, 0.7639, 0.0834], ["In", 0.5011, 0.9968, 0.0836], ["In", 0.7503, 0.2504, 0.0847], ["In", 0.4964, 0.5023, 0.0823], ["In", 0.7515, 0.7474, 0.0836], ["As", 0.1359, 0.3822, 0.0372], ["As", 0.3704, 0.1145, 0.0407], ["As", 0.0945, 0.8534, 0.0381], ["As", 0.3718, 0.645, 0.0481], ["As", 0.627, 0.3705, 0.0427], ["As", 0.8846, 0.1355, 0.0452], ["As", 0.6249, 0.8709, 0.0423], ["As", 0.8796, 0.6295, 0.0419], ["In", 0.9822, 0.2763, 0.0016], ["In", 0.2315, 0.9831, 0.0069], ["In", 0.9145, 0.7462, 0.9812], ["In", 0.2713, 0.5219, 0.0021], ["In", 0.532, 0.2094, 0.008], ["In", 0.7749, 0.9877, 0.0104], ["In", 0.4944, 0.7533, 0.0005], ["In", 0.7343, 0.5255, 0.003], ["B", 0.4064, 0.959, 0.8068], ["B", 0.3682, 0.8721, 0.7445], ["B", 0.2203, 0.1059, 0.6458], ["B", 0.8981, 0.4826, 0.5077], ["B", 0.5158, 0.5126, 0.978], ["O", 0.3045, 0.3402, 0.5403], ["B", 0.0173, 0.6195, 0.6797], ["O", 0.836, 0.4634, 0.857], ["O", 0.6073, 0.9845, 0.4597], ["O", 0.5957, 0.4989, 0.6249], ["B", 0.1538, 0.9477, 0.9168], ["O", 0.7679, 0.6513, 0.9626], ["B", 0.2772, 0.0987, 0.8383], ["O", 0.8747, 0.1378, 0.895], ["O", 0.9805, 0.5686, 0.7103], ["B", 0.9311, 0.1443, 0.5439], ["O", 0.1162, 0.5845, 0.6661], ["B", 0.8799, 0.1299, 0.6077], ["O", 0.8595, 0.0661, 0.5322], ["O", 0.1676, 0.6025, 0.9693], ["B", 0.6174, 0.3589, 0.9461], ["B", 0.1338, 0.0041, 0.5184], ["B", 0.786, 0.5534, 0.8713], ["O", 0.9639, 0.892, 0.6633], ["B", 0.4735, 0.7839, 0.9195], ["O", 0.4706, 0.9137, 0.833], ["B", 0.9904, 0.7603, 0.579], ["O", 0.7384, 0.8376, 0.4688], ["B", 0.3268, 0.6991, 0.7173], ["B", 0.5975, 0.4238, 0.597], ["B", 0.6984, 0.1945, 0.6322], ["B", 0.4646, 0.8476, 0.5099], ["B", 0.659, 0.0893, 0.4602], ["B", 0.477, 0.9043, 0.8695], ["O", 0.4791, 0.8255, 0.6516], ["O", 0.2193, 0.9158, 0.9452], ["O", 0.3433, 0.9237, 0.7128], ["B", 0.4664, 0.9228, 0.6351], ["O", 0.0564, 0.0234, 0.8464], ["B", 0.0927, 0.9213, 0.8539], ["O", 0.985, 0.2043, 0.5185], ["O", 0.7922, 0.6492, 0.8518], ["B", 0.0792, 0.1033, 0.9522], ["B", 0.9831, 0.7961, 0.6455], ["O", 0.1954, 0.2089, 0.6584], ["B", 0.0019, 0.8488, 0.5176], ["B", 0.6995, 0.1082, 0.9501], ["B", 0.8918, 0.581, 0.7323], ["O", 0.5635, 0.5868, 0.001], ["O", 0.6566, 0.094, 0.9168], ["O", 0.4463, 0.1943, 0.6344], ["B", 0.3149, 0.8532, 0.9504], ["O", 0.6467, 0.3228, 0.7196], ["O", 0.1135, 0.3454, 0.5326], ["B", 0.7827, 0.5015, 0.4505], ["O", 0.925, 0.5434, 0.5375], ["O", 0.2693, 0.0318, 0.6687], ["B", 0.0136, 0.1272, 0.702], ["B", 0.8607, 0.6155, 0.556], ["O", 0.9602, 0.7022, 0.6644], ["O", 0.0391, 0.8, 0.5485], ["B", 0.3315, 0.4175, 0.5155], ["B", 0.8207, 0.361, 0.9457], ["O", 0.3846, 0.1139, 0.7151], ["O", 0.9548, 0.7121, 0.8017], ["B", 0.657, 0.532, 0.6524], ["O", 0.8294, 0.4106, 0.4319], ["B", 0.0728, 0.5773, 0.9528], ["O", 0.8437, 0.381, 0.9811], ["O", 0.0351, 0.5682, 0.4527], ["O", 0.0232, 0.0742, 0.6699], ["B", 0.1364, 0.6106, 0.4472], ["B", 0.3338, 0.0269, 0.6989], ["O", 0.4329, 0.756, 0.5741], ["B", 0.458, 0.3014, 0.6234], ["B", 0.2961, 0.4307, 0.6434], ["B", 0.4165, 0.6624, 0.5931], ["O", 0.2698, 0.272, 0.714], ["O", 0.8113, 0.1238, 0.9548], ["O", 0.3664, 0.4126, 0.4327], ["B", 0.9091, 0.1747, 0.8618], ["O", 0.4656, 0.6502, 0.4512], ["O", 0.5293, 0.2842, 0.9491], ["B", 0.1858, 0.2253, 0.6952], ["O", 0.4975, 0.016, 0.6525], ["B", 0.4294, 0.7271, 0.6572], ["O", 0.5676, 0.5932, 0.5368], ["O", 0.4319, 0.9111, 0.5384], ["O", 0.0072, 0.411, 0.6167], ["O", 0.4133, 0.48, 0.9735], ["O", 0.6375, 0.1563, 0.4329], ["O", 0.4567, 0.2908, 0.7259], ["O", 0.6428, 0.096, 0.9817], ["O", 0.9901, 0.1777, 0.9484], ["B", 0.9472, 0.6014, 0.7981], ["B", 0.8255, 0.156, 0.7181], ["B", 0.0872, 0.1312, 0.844], ["O", 0.1551, 0.8971, 0.8841], ["B", 0.1756, 0.0979, 0.5772], ["O", 0.8979, 0.81, 0.8561], ["B", 0.9603, 0.9977, 0.6521], ["O", 0.3596, 0.7993, 0.9224], ["O", 0.4266, 0.9374, 0.6006], ["B", 0.3907, 0.0797, 0.8959], ["O", 0.1634, 0.7173, 0.4482], ["B", 0.4934, 0.22, 0.9206], ["O", 0.1946, 0.0685, 0.6123], ["O", 0.7497, 0.6162, 0.5539], ["B", 0.2855, 0.4678, 0.4521], ["O", 0.2528, 0.2114, 0.4619], ["O", 0.7907, 0.6125, 0.7198], ["B", 0.4287, 0.8674, 0.5722], ["O", 0.9041, 0.8236, 0.5026], ["B", 0.643, 0.8871, 0.478], ["O", 0.6614, 0.114, 0.8528], ["O", 0.2346, 0.6371, 0.7133], ["O", 0.8772, 0.9047, 0.9779], ["O", 0.6474, 0.6287, 0.6726], ["B", 0.9728, 0.7845, 0.8289], ["O", 0.2855, 0.4921, 0.6739], ["O", 0.6035, 0.4614, 0.9577], ["O", 0.7306, 0.108, 0.7303], ["O", 0.43, 0.4713, 0.5179], ["O", 0.6643, 0.2651, 0.6591], ["O", 0.111, 0.0984, 0.4391], ["B", 0.9883, 0.4305, 0.9158], ["B", 0.7668, 0.6524, 0.9261], ["O", 0.2011, 0.2003, 0.566], ["O", 0.9472, 0.1609, 0.5798], ["O", 0.996, 0.6531, 0.9441], ["B", 0.1844, 0.1243, 0.4657], ["O", 0.329, 0.0391, 0.8127], ["O", 0.0176, 0.4606, 0.8815], ["O", 0.8645, 0.9954, 0.4712], ["O", 0.3063, 0.1068, 0.8742], ["B", 0.677, 0.1292, 0.762], ["O", 0.7195, 0.0892, 0.7932], ["B", 0.5614, 0.2668, 0.7353], ["O", 0.4069, 0.6981, 0.6918], ["O", 0.094, 0.1958, 0.7139], ["O", 0.7144, 0.5739, 0.434], ["B", 0.37, 0.2248, 0.7181], ["O", 0.0674, 0.9284, 0.5017], ["B", 0.6605, 0.5527, 0.5519], ["O", 0.9448, 0.3826, 0.5024], ["O", 0.9059, 0.6886, 0.5794], ["O", 0.4019, 0.6565, 0.6297], ["O", 0.8946, 0.0307, 0.6246], ["O", 0.9029, 0.5574, 0.768], ["B", 0.8576, 0.8724, 0.4709], ["O", 0.8981, 0.3619, 0.9192], ["O", 0.1334, 0.0172, 0.5553], ["O", 0.7999, 0.1998, 0.6179], ["O", 0.1397, 0.1123, 0.9816], ["O", 0.4075, 0.8281, 0.4271], ["B", 0.8186, 0.0593, 0.4979], ["O", 0.2135, 0.4229, 0.6175], ["O", 0.7235, 0.1125, 0.4898], ["O", 0.4099, 0.15, 0.9254], ["O", 0.5366, 0.7501, 0.9463], ["O", 0.5124, 0.8104, 0.885], ["O", 0.2199, 0.5383, 0.434], ["O", 0.0693, 0.8391, 0.8302], ["O", 0.9238, 0.1084, 0.7234], ["O", 0.4554, 0.9913, 0.8928], ["B", 0.5217, 0.1117, 0.6348], ["O", 0.2648, 0.4456, 0.4875], ["O", 0.4185, 0.9232, 0.7726], ["B", 0.212, 0.5696, 0.6845], ["B", 0.7392, 0.1266, 0.8271], ["O", 0.8166, 0.5206, 0.4854], ["O", 0.085, 0.0334, 0.923], ["O", 0.7986, 0.7464, 0.9075], ["O", 0.7503, 0.556, 0.9066], ["O", 0.0267, 0.8003, 0.6116], ["O", 0.9043, 0.8405, 0.4365], ["B", 0.4269, 0.7511, 0.4552], ["O", 0.8175, 0.251, 0.6985], ["O", 0.3951, 0.7905, 0.4893], ["O", 0.0144, 0.2082, 0.8552], ["B", 0.2044, 0.2913, 0.5454], ["O", 0.8386, 0.1746, 0.8334], ["B", 0.8932, 0.1444, 0.9307], ["O", 0.7167, 0.3234, 0.9353], ["B", 0.8261, 0.7387, 0.8716], ["B", 0.6274, 0.1459, 0.8856], ["B", 0.7116, 0.2861, 0.6919], ["O", 0.6245, 0.1201, 0.62], ["O", 0.9902, 0.5339, 0.8242], ["B", 0.1063, 0.4196, 0.6184], ["O", 0.7465, 0.483, 0.6701], ["O", 0.3555, 0.865, 0.9843], ["O", 0.5476, 0.2257, 0.8879], ["O", 0.3903, 0.3772, 0.6376], ["B", 0.0158, 0.313, 0.5193], ["O", 0.5752, 0.8426, 0.5019], ["O", 0.5384, 0.3298, 0.5991], ["B", 0.7358, 0.5801, 0.6906], ["O", 0.1858, 0.1574, 0.8295], ["O", 0.0468, 0.4652, 0.9449], ["B", 0.4676, 0.5445, 0.5422], ["O", 0.4103, 0.567, 0.5735], ["O", 0.6558, 0.4478, 0.5668], ["O", 0.583, 0.1904, 0.7619], ["O", 0.1982, 0.0697, 0.4981], ["B", 0.9484, 0.4819, 0.8532], ["O", 0.3386, 0.7644, 0.7474]]}, "definitions": "The barrier for holes is the channel's valence edge less the insulator's, and that for electrons is the insulator's conduction edge less the channel's. By our own rule, the glass's valence edge passes over one filled level for every 20 anions, which in oxides usually puts it 0.2 to 0.7 eV under the highest, and with nitrogen can put it further. Its conduction edge passes over up to as many empty levels that are spread over fewer than ten atoms.", "run_times": ["r²SCAN and HSE06 on the channel's crystal in our DFT code (8 atoms): 52 s on 16 vCPUs (AMD EPYC).", "melt, quench and vibrations of the glass with PET-MAD, 6 runs (130 atoms): 1,594 to 1,760 s each on 4 vCPUs (Intel Xeon).", "r²SCAN relaxation of the glass in our DFT code, 6 runs (130 atoms): 505 to 1,236 s each on 16 vCPUs (AMD EPYC, Intel Xeon).", "levels of the glass in our DFT code, once with HSE06 and twice with dielectric-dependent PBE0, 6 runs (130 atoms): 222 to 370 s each on 16 vCPUs (AMD EPYC, Intel Xeon).", "melt and quench of the insulator on the channel with PET-MAD, 10 runs (295 atoms): 1,273 to 2,359 s each on 16 vCPUs (AMD EPYC, Intel Xeon).", "r²SCAN relaxation of the stack in our DFT code, 10 runs (295 atoms): 361 to 759 s each on 16 vCPUs (Intel Xeon)."]}